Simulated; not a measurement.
{"formula": "C10H21ClN2O", "space_group": "P2_1", "property": "electric field gradients and quadrupole couplings", "method": {"name": "r²SCAN+rVV10", "program": "dft", "known_error": "In our tests on 74 crystals, 83 quadrupole couplings of various elements lay typically 10% from the measured ones, and within 25% four times in five, though small ones can be far off."}, "notes": ["The gradients are for atoms at rest. Vzz is the tensor's principal value of largest size. A coupling is the size of eQVzz/h, for the isotope's tabulated quadrupole moment Q (Stone, IAEA, INDC(NDS)-0833, 2021). A site's number counts its element's sites in the structure's order.", "Our tests had no ²H, and no ¹⁴N in a molecule. Where water or a CH₃, NH₃ or NH₄ group turns, a measured coupling is an average, and can be far smaller.", "The remaining notes are on the crystal's structure and ground state.", "In a crystal of molecules, the gap in r²SCAN+rVV10 was typically 35 to 45% narrower than by G₀W₀ in our tests."], "caution": "Some of these results are doubtful; see the notes after them.", "values": {"sites": {"C1": {"Vzz_1e21_V_per_m2": 2.91, "asymmetry": 0.19}, "C2": {"Vzz_1e21_V_per_m2": 3.69, "asymmetry": 0.28}, "C3": {"Vzz_1e21_V_per_m2": 3.76, "asymmetry": 0.72}, "C4": {"Vzz_1e21_V_per_m2": 3.9, "asymmetry": 0.15}, "C5": {"Vzz_1e21_V_per_m2": -0.93, "asymmetry": 0.65}, "C6": {"Vzz_1e21_V_per_m2": -0.98, "asymmetry": 0.87}, "C7": {"Vzz_1e21_V_per_m2": -0.22, "asymmetry": 0.96}, "C8": {"Vzz_1e21_V_per_m2": 3.97, "asymmetry": 0.05}, "C9": {"Vzz_1e21_V_per_m2": 0.42, "asymmetry": 0.97}, "C10": {"Vzz_1e21_V_per_m2": 4.24, "asymmetry": 0.41}, "H1": {"Vzz_1e21_V_per_m2": 2.69, "asymmetry": 0.06, "isotope": "2H", "quadrupole_coupling_size_MHz": 0.186, "highest_NQR_line_MHz": 0.142}, "H2": {"Vzz_1e21_V_per_m2": 2.66, "asymmetry": 0.07, "isotope": "2H", "quadrupole_coupling_size_MHz": 0.184, "highest_NQR_line_MHz": 0.141}, "H3": {"Vzz_1e21_V_per_m2": 2.76, "asymmetry": 0.03, "isotope": "2H", "quadrupole_coupling_size_MHz": 0.191, "highest_NQR_line_MHz": 0.144}, "H4": {"Vzz_1e21_V_per_m2": 2.66, "asymmetry": 0.09, "isotope": "2H", "quadrupole_coupling_size_MHz": 0.184, "highest_NQR_line_MHz": 0.142}, "H5": {"Vzz_1e21_V_per_m2": 2.68, "asymmetry": 0.08, "isotope": "2H", "quadrupole_coupling_size_MHz": 0.185, "highest_NQR_line_MHz": 0.143}, "H6": {"Vzz_1e21_V_per_m2": 2.52, "asymmetry": 0.09, "isotope": "2H", "quadrupole_coupling_size_MHz": 0.174, "highest_NQR_line_MHz": 0.134}, "H7": {"Vzz_1e21_V_per_m2": 2.53, "asymmetry": 0.06, "isotope": "2H", "quadrupole_coupling_size_MHz": 0.175, "highest_NQR_line_MHz": 0.134}, "H8": {"Vzz_1e21_V_per_m2": 2.91, "asymmetry": 0.14, "isotope": "2H", "quadrupole_coupling_size_MHz": 0.201, "highest_NQR_line_MHz": 0.158}, "H9": {"Vzz_1e21_V_per_m2": 2.63, "asymmetry": 0.09, "isotope": "2H", "quadrupole_coupling_size_MHz": 0.182, "highest_NQR_line_MHz": 0.14}, "H10": {"Vzz_1e21_V_per_m2": 2.64, "asymmetry": 0.04, "isotope": "2H", "quadrupole_coupling_size_MHz": 0.182, "highest_NQR_line_MHz": 0.139}, "H11": {"Vzz_1e21_V_per_m2": 2.14, "asymmetry": 0.02, "isotope": "2H", "quadrupole_coupling_size_MHz": 0.148, "highest_NQR_line_MHz": 0.112}, "H12": {"Vzz_1e21_V_per_m2": 2.78, "asymmetry": 0.07, "isotope": "2H", "quadrupole_coupling_size_MHz": 0.192, "highest_NQR_line_MHz": 0.147}, "H13": {"Vzz_1e21_V_per_m2": 2.66, "asymmetry": 0.05, "isotope": "2H", "quadrupole_coupling_size_MHz": 0.184, "highest_NQR_line_MHz": 0.14}, "H14": {"Vzz_1e21_V_per_m2": 2.78, "asymmetry": 0.03, "isotope": "2H", "quadrupole_coupling_size_MHz": 0.192, "highest_NQR_line_MHz": 0.145}, "H15": {"Vzz_1e21_V_per_m2": 2.67, "asymmetry": 0.04, "isotope": "2H", "quadrupole_coupling_size_MHz": 0.185, "highest_NQR_line_MHz": 0.14}, "H16": {"Vzz_1e21_V_per_m2": 2.75, "asymmetry": 0.03, "isotope": "2H", "quadrupole_coupling_size_MHz": 0.19, "highest_NQR_line_MHz": 0.144}, "H17": {"Vzz_1e21_V_per_m2": 3.0, "asymmetry": 0.16, "isotope": "2H", "quadrupole_coupling_size_MHz": 0.208, "highest_NQR_line_MHz": 0.164}, "H18": {"Vzz_1e21_V_per_m2": 2.72, "asymmetry": 0.07, "isotope": "2H", "quadrupole_coupling_size_MHz": 0.188, "highest_NQR_line_MHz": 0.144}, "H19": {"Vzz_1e21_V_per_m2": 2.67, "asymmetry": 0.07, "isotope": "2H", "quadrupole_coupling_size_MHz": 0.184, "highest_NQR_line_MHz": 0.142}, "H20": {"Vzz_1e21_V_per_m2": 2.77, "asymmetry": 0.04, "isotope": "2H", "quadrupole_coupling_size_MHz": 0.191, "highest_NQR_line_MHz": 0.145}, "H21": {"Vzz_1e21_V_per_m2": 2.81, "asymmetry": 0.02, "isotope": "2H", "quadrupole_coupling_size_MHz": 0.194, "highest_NQR_line_MHz": 0.147}, "O": {"Vzz_1e21_V_per_m2": -15.2, "asymmetry": 0.22, "isotope": "17O", "quadrupole_coupling_size_MHz": 9.42, "highest_NQR_line_MHz": 2.8}, "N1": {"Vzz_1e21_V_per_m2": -2.91, "asymmetry": 0.05, "isotope": "14N", "quadrupole_coupling_size_MHz": 1.44, "highest_NQR_line_MHz": 1.09}, "N2": {"Vzz_1e21_V_per_m2": -6.41, "asymmetry": 0.48, "isotope": "14N", "quadrupole_coupling_size_MHz": 3.17, "highest_NQR_line_MHz": 2.75}, "Cl": {"Vzz_1e21_V_per_m2": 2.6, "asymmetry": 0.15, "Vzz_axis": "towards a neighbouring H", "isotope": "35Cl", "quadrupole_coupling_size_MHz": 5.13, "highest_NQR_line_MHz": 2.57}}}, "structure": {"cell": {"a": 5.26, "b": 11.459, "c": 9.775, "beta": 102.81}, "sites": [["C", "2a", 0.0206, 0, 0.2876], ["C", "2a", 0.0498, 0.9105, 0.0618], ["C", "2a", 0.072, 0.5962, 0.5034], ["C", "2a", 0.0906, 0.8066, 0.8492], ["C", "2a", 0.1314, 0.4697, 0.8589], ["C", "2a", 0.1603, 0.0367, 0.5838], ["C", "2a", 0.2178, 0.6737, 0.442], ["C", "2a", 0.2486, 0.4544, 0.1666], ["C", "2a", 0.4157, 0.3134, 0.562], ["C", "2a", 0.4392, 0.7344, 0.5181], ["H", "2a", 0.0242, 0.2652, 0.2446], ["H", "2a", 0.0768, 0.9198, 0.3474], ["H", "2a", 0.1293, 0.9422, 0.5842], ["H", "2a", 0.1463, 0.8352, 0.1197], ["H", "2a", 0.118, 0.526, 0.177], ["H", "2a", 0.1956, 0.9719, 0.0407], ["H", "2a", 0.2006, 0.0467, 0.2817], ["H", "2a", 0.1562, 0.6872, 0.3299], ["H", "2a", 0.2083, 0.7434, 0.9189], ["H", "2a", 0.2017, 0.0696, 0.691], ["H", "2a", 0.215, 0.2975, 0.0519], ["H", "2a", 0.2177, 0.8733, 0.8214], ["H", "2a", 0.2134, 0.5491, 0.9131], ["H", "2a", 0.2065, 0.2985, 0.5257], ["H", "2a", 0.2934, 0.4114, 0.8528], ["H", "2a", 0.3323, 0.0512, 0.5405], ["H", "2a", 0.292, 0.6179, 0.6954], ["H", "2a", 0.3323, 0.4143, 0.2674], ["H", "2a", 0.4015, 0.4872, 0.118], ["H", "2a", 0.4691, 0.2988, 0.6751], ["H", "2a", 0.5475, 0.9047, 0.4599], ["O", "2a", 0.4785, 0.2254, 0.3512], ["N", "2a", 0.0932, 0.3636, 0.0765], ["N", "2a", 0.135, 0.5722, 0.6403], ["Cl", "2a", 0.3319, 0.1672, 0.9392]], "relaxed_in": "r²SCAN+rVV10", "starting_structure": "a measured one from the Crystallography Open Database"}, "ground_state": {"method": "r²SCAN+rVV10", "program": "dft", "energy_above_hull_meV_per_atom": 116, "magnetic_order": "none"}, "notes_on_the_results": {"notes": ["By Löwdin's projections, Cl's p orbital along the axis of Vzz holds 1.85 electrons, and the two across it 1.94 each on average. These counts move charge from anions to cations, so they compare only between sites with like neighbours, and to about 0.03 electron. In our tests an imbalance of under 0.2 electron followed the gradient poorly.", "Where the asymmetry is near 1, Vzz's sign and axis say little.", "The remaining notes are on the crystal's structure and ground state.", "Its volume ends 5% smaller than in the measured structure from which it began. The calculation leaves out thermal and zero-point expansion."]}, "run_times": {"this_property": ["r²SCAN+rVV10 single point with electric field gradients (70 atoms, 72 k-points): 61 s on 16 vCPUs (Intel Xeon).", "r²SCAN+rVV10 single point (70 atoms, 72 k-points): 73 s on 16 vCPUs (Intel Xeon).", "Together these used 36 vCPU-minutes."]}}